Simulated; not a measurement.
{"material": "amorphous Mg₀.₇Hf₀.₃O₁.₃ on monolayer WS₂", "family": "amorphous insulators on monolayer channels", "design": {"channel": "WS2", "host": "Mg", "guest": "Hf", "share": 0.3, "nitrogen": 0}, "what": "one periodic stack of amorphous Mg₀.₇Hf₀.₃O₁.₃ and monolayer WS₂, with two interfaces", "formula": "Hf17Mg39W12H8O77S24", "method": "A stack is periodic, with one perfect trigonal prismatic sheet of 12 formula units between the two faces of a film of the insulator. The film was melted and quenched alone by the learned potential PET-MAD, with every mass set to 25 u, and four hydrogens on each face, which extra anions balance (two H₂O in an oxide). Restraints kept it within 21 Å, the anions apart, and each hydrogen on an anion near its face. That potential, with D3's dispersion, laid the sheet on the film and set the stack's height. Then r²SCAN+rVV10 relaxed its atoms for up to about eight steps at Γ, and r²SCAN at one other k-point lined up the sheet and the film's middle by the potentials at their atoms. The insulator's edges are medians over 6 cells of the glass alone, which PET-MAD quenched and r²SCAN relaxed. They are from PBE0 with 1/ε∞ of exact exchange, in one snapshot of PET-MAD's zero-point and 300 K vibrations. The sheet is cut from the 2H crystal, as r²SCAN+rVV10 relaxes that. Its edges are the free sheet's in HSE06, each moved as spin–orbit coupling moves r²SCAN's. The code is our DFT code, but for the crystal, the spin–orbit shifts and the glass's ε∞, which are VASP's.", "check_against_measurements": {"summary": "This method failed its check, against 20 barriers for holes by photoemission on MoS₂ and WS₂ of one or more layers. A change of insulator was 1.31 eV off (root mean square), where 0.5 was allowed and predicting no change gives 1.28. The values were 1.0 eV off, and the worst, one each of TiO₂ and ZnO, 2.5 eV. Three changes of channel on silica were 0.95 eV off, against 0.57. Six conduction edges by internal photoemission were from 0.4 eV too low to 1.4 eV too high. These figures are from before hydrogen was tethered to the anions in the melt. The channel's gap, which the barrier for electrons subtracts, is unchecked, as are the density, the permittivity and the bonds.", "properties": {}}, "caveats": ["The barriers rest on the dipoles of the film's faces, which the potential and the assumed amount of hydrogen set, and the standard errors leave that out. The potential feels no long-range field, and nothing keeps a film unpolarised. So a stack's barriers are for the film's middle, between faces whose own can differ by 2 eV. An insulator that is grown on a sheet may meet it quite differently, and its screening of the sheet's gap isn't included.", "A stack has a gap if r²SCAN gives it over 0.3 eV at its one k-point. The others are averaged in, and the mean is unsound if they are the majority.", "By our own rule, a cell is partly crystallised if its cations' strongest Bragg peak is over half a perfect crystal's. Glassy ones have 0.15 to 0.4 of it, and some lie between.", "The hybrid's gaps of these glasses can miss those of real films by about 2 eV either way. Silica's is 9.9 eV against a measured 8.9 (Afanas'ev and Stesmans, 2000).", "The quick quench leaves defects in some films, such as molecules of water, or silicon with under four anions."], "this_stack": {"electron_barrier_ev": 2.701, "hole_barrier_ev": 1.206, "r2scan_gap_at_one_k_point_ev": 1.931}, "mean_of_all_stacks": {"electron_barrier_ev": 2.588, "hole_barrier_ev": 1.318, "percent_with_a_gap": 100.0}, "partly_crystallised": false, "strongest_bragg_peak_of_the_cations": 0.38, "closest_pair_across_without_hydrogen": {"atoms": "S–O", "angstrom": 2.95}, "hydrogens_on_no_anion": 0, "oxygens_with_two_or_more_hydrogens": 0, "quench_ps": 15.3, "structure_from_learned_potential": {"lattice_angstrom": [[10.97, 0.0, 0.0], [-5.485, 9.5, 0.0], [0.0, 0.0, 25.039]], "sites_fractional": [["W", 0.1884, 0.6699, 0.0597], ["S", 0.8543, 0.3372, 0.9978], ["S", 0.8551, 0.3348, 0.1212], ["W", 0.3548, 0.0033, 0.0602], ["S", 0.0208, 0.6697, 0.9978], ["S", 0.0217, 0.6703, 0.1218], ["W", 0.1894, 0.1703, 0.0591], ["S", 0.8544, 0.8363, 0.9973], ["S", 0.8542, 0.8376, 0.1223], ["W", 0.3543, 0.5035, 0.0598], ["S", 0.0216, 0.1701, 0.9965], ["S", 0.0239, 0.1709, 0.1206], ["W", 0.5214, 0.8366, 0.0597], ["S", 0.1882, 0.5038, 0.9971], ["S", 0.1874, 0.5032, 0.122], ["W", 0.5212, 0.3368, 0.0603], ["S", 0.1883, 0.0024, 0.9974], ["S", 0.188, 0.0042, 0.1226], ["W", 0.6881, 0.6698, 0.06], ["S", 0.3558, 0.3376, 0.9973], ["S", 0.354, 0.3372, 0.1223], ["W", 0.8559, 0.0036, 0.0594], ["S", 0.5217, 0.6701, 0.9977], ["S", 0.5212, 0.6702, 0.1222], ["W", 0.6873, 0.1699, 0.0599], ["S", 0.3554, 0.8372, 0.9974], ["S", 0.3549, 0.8365, 0.1221], ["W", 0.8541, 0.5033, 0.06], ["S", 0.5213, 0.1701, 0.9978], ["S", 0.5214, 0.1701, 0.1229], ["W", 0.0212, 0.8371, 0.0601], ["S", 0.6879, 0.5029, 0.9977], ["S", 0.6884, 0.5035, 0.1224], ["W", 0.0226, 0.3368, 0.0593], ["S", 0.6889, 0.0051, 0.9979], ["S", 0.689, 0.0036, 0.1213], ["Hf", 0.9431, 0.8525, 0.4493], ["O", 0.6153, 0.8044, 0.7085], ["O", 0.1946, 0.4724, 0.5756], ["Mg", 0.8863, 0.2738, 0.4857], ["O", 0.0443, 0.4719, 0.4721], ["Mg", 0.9713, 0.1272, 0.3977], ["Mg", 0.9747, 0.5616, 0.5272], ["O", 0.7785, 0.3762, 0.7572], ["O", 0.6215, 0.866, 0.8875], ["O", 0.3518, 0.4038, 0.487], ["O", 0.0689, 0.7944, 0.2868], ["O", 0.6427, 0.5881, 0.7434], ["Hf", 0.1978, 0.8886, 0.5599], ["Mg", 0.8766, 0.5766, 0.3953], ["O", 0.025, 0.3462, 0.2957], ["Mg", 0.2124, 0.1596, 0.4586], ["O", 0.2356, 0.7422, 0.5147], ["O", 0.3962, 0.0021, 0.8334], ["O", 0.0271, 0.4653, 0.6664], ["O", 0.2155, 0.9015, 0.7466], ["Hf", 0.3858, 0.1165, 0.7643], ["O", 0.4798, 0.3055, 0.2904], ["Mg", 0.6204, 0.4198, 0.7756], ["O", 0.8721, 0.2349, 0.4056], ["O", 0.1267, 0.9769, 0.5046], ["O", 0.0251, 0.9182, 0.6081], ["Mg", 0.4538, 0.9984, 0.6288], ["O", 0.3782, 0.9945, 0.3022], ["Mg", 0.7816, 0.7706, 0.7093], ["Mg", 0.928, 0.5443, 0.7097], ["O", 0.2972, 0.8556, 0.3983], ["O", 0.5414, 0.4351, 0.5853], ["Mg", 0.9677, 0.5782, 0.2928], ["Mg", 0.8561, 0.2887, 0.2502], ["O", 0.416, 0.5054, 0.6526], ["O", 0.8944, 0.1482, 0.2196], ["Mg", 0.8001, 0.0307, 0.8669], ["O", 0.6532, 0.6736, 0.2911], ["O", 0.336, 0.7292, 0.6648], ["O", 0.6335, 0.6055, 0.4709], ["O", 0.4839, 0.6539, 0.5555], ["O", 0.6124, 0.1889, 0.614], ["O", 0.9635, 0.0134, 0.8456], ["O", 0.8691, 0.3584, 0.5586], ["O", 0.34, 0.4719, 0.3036], ["Mg", 0.0554, 0.9485, 0.3292], ["Hf", 0.3444, 0.3172, 0.3426], ["Mg", 0.7264, 0.1021, 0.5877], ["O", 0.2167, 0.132, 0.737], ["Mg", 0.4677, 0.6791, 0.2807], ["Mg", 0.6377, 0.4922, 0.3083], ["Mg", 0.6357, 0.98, 0.7338], ["Mg", 0.5152, 0.9154, 0.8397], ["O", 0.216, 0.2117, 0.5752], ["O", 0.7083, 0.7034, 0.6302], ["O", 0.0405, 0.1828, 0.484], ["Mg", 0.9298, 0.1195, 0.6785], ["Mg", 0.3551, 0.1291, 0.261], ["O", 0.9901, 0.2498, 0.7729], ["O", 0.2626, 0.9576, 0.6374], ["Mg", 0.0423, 0.1019, 0.778], ["Hf", 0.0212, 0.0615, 0.5553], ["Hf", 0.1175, 0.4144, 0.7308], ["Mg", 0.4611, 0.6201, 0.4656], ["Mg", 0.1733, 0.6096, 0.6189], ["Mg", 0.5479, 0.1022, 0.4901], ["Mg", 0.0148, 0.338, 0.6071], ["O", 0.9018, 0.4786, 0.2275], ["O", 0.7554, 0.4529, 0.6541], ["Hf", 0.5526, 0.4057, 0.4487], ["Hf", 0.1036, 0.9376, 0.6873], ["O", 0.85, 0.2271, 0.879], ["Mg", 0.682, 0.6595, 0.5462], ["Mg", 0.0299, 0.1718, 0.2747], ["Mg", 0.5964, 0.4961, 0.6637], ["O", 0.4991, 0.0504, 0.7153], ["O", 0.845, 0.8756, 0.519], ["O", 0.4279, 0.7738, 0.7842], ["Mg", 0.2402, 0.7988, 0.3219], ["O", 0.0696, 0.6017, 0.3633], ["O", 0.6935, 0.046, 0.8047], ["O", 0.9414, 0.9714, 0.716], ["O", 0.5711, 0.8511, 0.3393], ["Mg", 0.8229, 0.2492, 0.8035], ["O", 0.5267, 0.47, 0.376], ["Mg", 0.554, 0.9837, 0.2865], ["Hf", 0.2828, 0.7663, 0.7378], ["O", 0.8101, 0.5799, 0.5504], ["Hf", 0.1709, 0.6717, 0.4403], ["Hf", 0.1819, 0.4883, 0.3383], ["Mg", 0.3806, 0.0555, 0.3794], ["O", 0.2898, 0.5825, 0.4173], ["O", 0.375, 0.2142, 0.4118], ["O", 0.5366, 0.849, 0.233], ["O", 0.9141, 0.1285, 0.5996], ["O", 0.4998, 0.2973, 0.708], ["O", 0.9094, 0.001, 0.3168], ["O", 0.5237, 0.8227, 0.4682], ["Hf", 0.6861, 0.3749, 0.5707], ["O", 0.1932, 0.1347, 0.2927], ["Hf", 0.5282, 0.7235, 0.6367], ["O", 0.9508, 0.7334, 0.694], ["Mg", 0.4929, 0.8856, 0.4019], ["O", 0.4804, 0.2666, 0.8149], ["O", 0.7181, 0.0984, 0.5098], ["Mg", 0.1718, 0.3928, 0.4583], ["Hf", 0.7316, 0.2621, 0.3702], ["Hf", 0.6696, 0.256, 0.6905], ["O", 0.7927, 0.459, 0.3292], ["O", 0.7682, 0.1432, 0.6881], ["O", 0.1096, 0.5946, 0.7558], ["O", 0.0681, 0.6933, 0.5904], ["Hf", 0.346, 0.4195, 0.5717], ["O", 0.8102, 0.9283, 0.4182], ["O", 0.4069, 0.9845, 0.5466], ["Mg", 0.8957, 0.6953, 0.6157], ["O", 0.9935, 0.6949, 0.4584], ["O", 0.0871, 0.0116, 0.4044], ["O", 0.1686, 0.3057, 0.3846], ["O", 0.5603, 0.2783, 0.5082], ["O", 0.5618, 0.0952, 0.4082], ["Hf", 0.7448, 0.8284, 0.3432], ["Mg", 0.4396, 0.8186, 0.5363], ["O", 0.2753, 0.6608, 0.2931], ["O", 0.7276, 0.4018, 0.4276], ["O", 0.5663, 0.9078, 0.6037], ["Mg", 0.7228, 0.9373, 0.4828], ["Mg", 0.493, 0.6379, 0.7588], ["O", 0.1204, 0.2845, 0.6746], ["O", 0.309, 0.4658, 0.7531], ["Mg", 0.313, 0.3258, 0.7008], ["O", 0.8727, 0.7512, 0.3746], ["O", 0.6994, 0.1746, 0.2982], ["H", 0.0838, 0.8193, 0.2495], ["H", 0.4957, 0.8404, 0.1984], ["H", 0.8223, 0.0565, 0.2087], ["H", 0.9439, 0.5166, 0.1936], ["H", 0.9899, 0.9558, 0.8656], ["H", 0.4339, 0.0841, 0.8565], ["H", 0.9113, 0.2923, 0.9052], ["H", 0.5945, 0.8045, 0.9178]]}, "structure_after_r2scan": {"lattice_angstrom": [[10.97, 0.0, 0.0], [-5.485, 9.5, 0.0], [0.0, 0.0, 25.039]], "sites_fractional": [["W", 0.2515, 0.6789, 0.0556], ["S", 0.9204, 0.3477, 0.9941], ["S", 0.9191, 0.345, 0.118], ["W", 0.4194, 0.014, 0.0554], ["S", 0.0849, 0.6798, 0.9933], ["S", 0.0865, 0.6801, 0.1188], ["W", 0.2527, 0.18, 0.0559], ["S", 0.9197, 0.8467, 0.9936], ["S", 0.919, 0.8463, 0.119], ["W", 0.419, 0.5127, 0.056], ["S", 0.0861, 0.1798, 0.9932], ["S", 0.0866, 0.1797, 0.119], ["W", 0.5857, 0.846, 0.0549], ["S", 0.2524, 0.5124, 0.9932], ["S", 0.2529, 0.5135, 0.1189], ["W", 0.5862, 0.3466, 0.0559], ["S", 0.252, 0.0132, 0.9932], ["S", 0.2537, 0.0141, 0.119], ["W", 0.7525, 0.6795, 0.0561], ["S", 0.4193, 0.3463, 0.9932], ["S", 0.4195, 0.3465, 0.1188], ["W", 0.9199, 0.0137, 0.0563], ["S", 0.5858, 0.6779, 0.9933], ["S", 0.5857, 0.6803, 0.1185], ["W", 0.7525, 0.1794, 0.0557], ["S", 0.4176, 0.8462, 0.9928], ["S", 0.4186, 0.8463, 0.1169], ["W", 0.9189, 0.5134, 0.0563], ["S", 0.5866, 0.1803, 0.9928], ["S", 0.5861, 0.1796, 0.1186], ["W", 0.0861, 0.8468, 0.0563], ["S", 0.7528, 0.5131, 0.9933], ["S", 0.7519, 0.5131, 0.1189], ["W", 0.0867, 0.3461, 0.0562], ["S", 0.7547, 0.0143, 0.9932], ["S", 0.7504, 0.011, 0.1177], ["Hf", 0.924, 0.8474, 0.4504], ["O", 0.5967, 0.8024, 0.7093], ["O", 0.1769, 0.4683, 0.5773], ["Mg", 0.8686, 0.2716, 0.4863], ["O", 0.0273, 0.4688, 0.4724], ["Mg", 0.9546, 0.1237, 0.3996], ["Mg", 0.9574, 0.5593, 0.5282], ["O", 0.7594, 0.3754, 0.7591], ["O", 0.6008, 0.8692, 0.8893], ["O", 0.3355, 0.4007, 0.4879], ["O", 0.054, 0.7913, 0.2868], ["O", 0.623, 0.5857, 0.7452], ["Hf", 0.1797, 0.8876, 0.562], ["Mg", 0.8631, 0.5746, 0.3937], ["O", 0.0101, 0.3442, 0.2982], ["Mg", 0.1956, 0.1556, 0.46], ["O", 0.2172, 0.7405, 0.5159], ["O", 0.3728, 0.9992, 0.836], ["O", 0.0082, 0.4634, 0.668], ["O", 0.1969, 0.9, 0.7483], ["Hf", 0.3667, 0.115, 0.7654], ["O", 0.4659, 0.3035, 0.2921], ["Mg", 0.6015, 0.418, 0.7776], ["O", 0.8551, 0.232, 0.4058], ["O", 0.1064, 0.9718, 0.5057], ["O", 0.0081, 0.9174, 0.6097], ["Mg", 0.4361, 0.9979, 0.6296], ["O", 0.3646, 0.989, 0.3035], ["Mg", 0.7626, 0.7675, 0.7106], ["Mg", 0.9094, 0.5427, 0.7114], ["O", 0.2808, 0.8528, 0.3996], ["O", 0.5233, 0.4324, 0.5863], ["Mg", 0.9562, 0.5737, 0.2911], ["Mg", 0.8461, 0.2838, 0.2515], ["O", 0.3972, 0.5021, 0.654], ["O", 0.8995, 0.1546, 0.2165], ["Mg", 0.7798, 0.0308, 0.8666], ["O", 0.6382, 0.6708, 0.291], ["O", 0.318, 0.7243, 0.6664], ["O", 0.6186, 0.6044, 0.4717], ["O", 0.4655, 0.6507, 0.5564], ["O", 0.5964, 0.1871, 0.6155], ["O", 0.9424, 0.0117, 0.8474], ["O", 0.8519, 0.3565, 0.5594], ["O", 0.324, 0.4688, 0.3045], ["Mg", 0.0362, 0.942, 0.331], ["Hf", 0.3295, 0.3158, 0.3446], ["Mg", 0.7071, 0.0988, 0.5875], ["O", 0.1978, 0.131, 0.739], ["Mg", 0.4527, 0.6757, 0.2824], ["Mg", 0.6232, 0.4908, 0.3098], ["Mg", 0.6162, 0.9775, 0.735], ["Mg", 0.4925, 0.9142, 0.84], ["O", 0.1986, 0.2069, 0.5762], ["O", 0.6902, 0.7004, 0.6316], ["O", 0.0225, 0.1795, 0.4849], ["Mg", 0.9083, 0.1133, 0.6787], ["Mg", 0.3414, 0.1255, 0.2652], ["O", 0.9742, 0.2524, 0.7781], ["O", 0.2441, 0.9525, 0.64], ["Mg", 0.0236, 0.1021, 0.7794], ["Hf", 0.0024, 0.0587, 0.5561], ["Hf", 0.0972, 0.4119, 0.7328], ["Mg", 0.4449, 0.6179, 0.4672], ["Mg", 0.1551, 0.6062, 0.6202], ["Mg", 0.5306, 0.1, 0.4906], ["Mg", 0.9953, 0.3355, 0.6087], ["O", 0.9016, 0.4744, 0.224], ["O", 0.737, 0.4513, 0.6556], ["Hf", 0.5387, 0.405, 0.4495], ["Hf", 0.0846, 0.9355, 0.6892], ["O", 0.8307, 0.2273, 0.881], ["Mg", 0.6642, 0.6566, 0.5475], ["Mg", 0.0214, 0.1731, 0.2777], ["Mg", 0.5773, 0.4932, 0.6651], ["O", 0.4808, 0.0487, 0.717], ["O", 0.8273, 0.873, 0.5199], ["O", 0.4081, 0.7724, 0.7848], ["Mg", 0.2233, 0.7938, 0.3234], ["O", 0.0557, 0.6008, 0.3631], ["O", 0.6714, 0.0454, 0.8062], ["O", 0.9218, 0.9689, 0.7183], ["O", 0.5531, 0.8449, 0.3405], ["Mg", 0.8022, 0.248, 0.8042], ["O", 0.5108, 0.4697, 0.3771], ["Mg", 0.5392, 0.9777, 0.2879], ["Hf", 0.2634, 0.7646, 0.7382], ["O", 0.7932, 0.5783, 0.5515], ["Hf", 0.1535, 0.6691, 0.4418], ["Hf", 0.1683, 0.4878, 0.3401], ["Mg", 0.3642, 0.0523, 0.3807], ["O", 0.2725, 0.5792, 0.4182], ["O", 0.3596, 0.2118, 0.4132], ["O", 0.5302, 0.8473, 0.2336], ["O", 0.8945, 0.1249, 0.6004], ["O", 0.481, 0.2947, 0.7099], ["O", 0.8925, 0.9981, 0.3161], ["O", 0.5056, 0.8199, 0.4694], ["Hf", 0.6692, 0.3737, 0.5723], ["O", 0.1792, 0.13, 0.2953], ["Hf", 0.5092, 0.7204, 0.6374], ["O", 0.9332, 0.7318, 0.6956], ["Mg", 0.4764, 0.8827, 0.4029], ["O", 0.4627, 0.2629, 0.8173], ["O", 0.7004, 0.0956, 0.51], ["Mg", 0.1549, 0.3894, 0.4595], ["Hf", 0.716, 0.2584, 0.3696], ["Hf", 0.6515, 0.2545, 0.692], ["O", 0.7798, 0.4557, 0.3267], ["O", 0.7523, 0.1438, 0.6917], ["O", 0.092, 0.5935, 0.7574], ["O", 0.0508, 0.6919, 0.5918], ["Hf", 0.3279, 0.4151, 0.5725], ["O", 0.7916, 0.9236, 0.4186], ["O", 0.3886, 0.9841, 0.5477], ["Mg", 0.8774, 0.6934, 0.6172], ["O", 0.9754, 0.6907, 0.4582], ["O", 0.0684, 0.008, 0.4058], ["O", 0.1522, 0.3021, 0.3852], ["O", 0.5495, 0.2787, 0.5084], ["O", 0.5468, 0.0931, 0.4079], ["Hf", 0.7292, 0.8257, 0.3435], ["Mg", 0.4208, 0.8163, 0.5373], ["O", 0.2596, 0.6581, 0.2926], ["O", 0.7112, 0.3997, 0.4253], ["O", 0.5476, 0.9054, 0.6048], ["Mg", 0.7047, 0.9339, 0.4834], ["Mg", 0.4728, 0.6358, 0.7587], ["O", 0.098, 0.2791, 0.6773], ["O", 0.2891, 0.4641, 0.7545], ["Mg", 0.2934, 0.3246, 0.7021], ["O", 0.8579, 0.7495, 0.374], ["O", 0.6867, 0.1686, 0.2974], ["H", 0.0736, 0.8218, 0.2501], ["H", 0.4873, 0.8392, 0.1995], ["H", 0.8245, 0.0585, 0.2131], ["H", 0.9703, 0.5075, 0.196], ["H", 0.9637, 0.9467, 0.8647], ["H", 0.4121, 0.0842, 0.8576], ["H", 0.9154, 0.296, 0.8982], ["H", 0.5752, 0.7946, 0.9144]]}, "definitions": "The barrier for holes is the channel's valence edge less the insulator's, and that for electrons is the insulator's conduction edge less the channel's. By our own rule, the glass's valence edge passes over one filled level for every 20 anions, which in oxides usually puts it 0.2 to 0.7 eV under the highest, and with nitrogen can put it further. Its conduction edge passes over up to as many empty levels that are spread over fewer than ten atoms.", "run_times": ["r²SCAN and HSE06 on the channel in our DFT code, 2 runs (3 to 12 atoms): 22 to 28 s each on 16 vCPUs (AMD EPYC, Intel Xeon).", "melt, quench and vibrations of the glass with PET-MAD, 6 runs (115 atoms): 2,476 to 5,601 s each on 4 vCPUs (AMD EPYC).", "r²SCAN relaxation of the glass in our DFT code, 6 runs (115 atoms): 113 to 581 s each on 16 vCPUs (AMD EPYC, Intel Xeon).", "levels of the glass in our DFT code, once with HSE06 and twice with dielectric-dependent PBE0, 6 runs (115 atoms): 352 to 670 s each on 16 vCPUs (AMD EPYC, Intel Xeon).", "melt and quench of the film with PET-MAD, 16 runs (141 atoms): 2,370 to 2,700 s each on 4 vCPUs (AMD EPYC).", "relaxation of the sheet on the film with PET-MAD and D3, 16 runs (177 atoms): 477 to 722 s each on 4 vCPUs (AMD EPYC, Intel Xeon).", "r²SCAN+rVV10 relaxation of the stack in our DFT code, 16 runs (177 atoms): 84 to 195 s each on 16 vCPUs (AMD EPYC, Intel Xeon)."]}